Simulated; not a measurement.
{"formula": "WTe2", "space_group": "C2/m", "property": "relaxed structure and formation energy", "method": {"name": "r²SCAN+rVV10", "program": "our DFT code", "known_error": "On layered crystals in our tests, it missed measured formation enthalpies by 0.08 eV per atom and volumes by 1.9% on average. Its competing phases and elements may have used any of our builds. Put on one zero, their energies agreed within 0.13 meV per atom in nine of ten, but about one magnetic run in fifty ended in another state."}, "notes": ["A learned potential took the relaxation's first steps, and DFT finished it. No distortion of lower symmetry was looked for, except any that an order of spins or orbitals brings, so the crystal may be unstable against one.", "The values with spin–orbit coupling rest on a further run, with no atom moved. All the others leave it out. In our tests on six compounds, our DFT code and VASP differed by 0.01 eV per atom on average in the coupling's effect on the formation energy.", "The hull is built from a list of measured and predicted phases of these elements, in the same method. Most of those were relaxed by a learned potential and then loosely by DFT, which in a few left the potential's cell as it was.", "In our tests the cohesive energies of 22 transition metals missed by 0.4 eV per atom on average, and a compound carries its elements' errors in proportion.", "A label such as Te1 counts that element's sites, in the structure's order.", "The formation energy is relative to bcc W and trigonal Te."], "caution": "Some of these results are doubtful; see the notes after them.", "values": {"formation_energy_eV_per_atom": -0.113, "energy_above_hull_meV_per_atom": 0, "cohesive_energy_eV_per_atom": 4.58, "band_gap_eV": 0.0, "states_at_fermi_level_per_eV_per_atom": 0.15, "unenhanced_sommerfeld_coefficient_mJ_per_K2_per_mol_of_atoms": 0.35, "density_g_per_cm3": 9.21, "volume_Å3_per_atom": 26.4, "magnetic_order": "none", "formation_energy_with_spin_orbit_eV_per_atom": -0.096, "band_gap_with_spin_orbit_eV": 0.0, "states_at_fermi_level_with_spin_orbit_per_eV_per_atom": 0.13, "dimensions_of_bonding": 2, "is_polar": false, "nearest_neighbours_Å": {"W–Te": 2.71}, "neighbours": {"W": "6 Te at 2.71 to 2.83 Å and 4 W (2 at 2.84 and 2 at 3.49 Å) [WTe₆ octahedron, angles 77 to 117°]", "Te1": "3 W (2 at 2.82 and 1 at 2.83 Å)", "Te2": "3 W (2 at 2.71 and 1 at 2.72 Å)"}, "lowest_mixture_of_other_formulas": [{"formula": "W3Te4", "space_group": "R-3", "share_of_atoms": 0.778, "formation_energy_eV_per_atom": -0.055, "structure_is_by_analogy": true}, {"formula": "Te", "share_of_atoms": 0.222}], "energy_above_that_mixture_meV_per_atom": -70}, "measured": ["Measured on WTe2 (1T' monolayer, Pmn21): band gap 0.06 eV (monolayer, film, doped, ARPES).", "Measured on Te2W (Pmn21): band gap 0.07 eV (nanostructure, 1 layer, micro-focus laser ARPES at 30-40 K).", "Measured on WTe2 (1T', 6-layer polytype): band gap 0.06 eV (quantum spin Hall monolayer on bilayer graphene/6H-SiC, scanning tunneling spectroscopy).", "Measured on WTe2 (Pmn21): density 9.4 g/cm³.", "Measured on WTe2 (orthorhombic, Pmn21): density 9.43 g/cm³ (298 K).", "Measured on WTe2 (Pmn21): density 9.43 g/cm³.", "Measured on WTe2 (Pmn21): formation enthalpy -38 kJ/mol (single crystal, 298.15 K, fluorine combustion calorimetry).", "Measured on WTe2 (Pmn21): formation enthalpy -38 kJ/mol, or -0.131 eV/atom (single crystal, 298.15 K, fluorine combustion calorimetry)."], "structure": {"cell": {"a": 14.797, "b": 3.494, "c": 6.281, "beta": 102.77}, "sites": [["W", "4i", 0.243, 0, 0.3185], ["Te", "4i", 0.1488, 0, 0.8745], ["Te", "4i", 0.3938, 0, 0.6567]], "relaxed_in": "r²SCAN+rVV10", "before_relaxation": {"source": "a calculated one from the Alexandria database", "space_group": "C2/m", "cell": {"a": 15.764, "b": 3.501, "c": 6.324, "beta": 102.81}, "sites": [["W", "4i", 0.2431, 0, 0.3181], ["Te", "4i", 0.154, 0, 0.875], ["Te", "4i", 0.3864, 0, 0.6552]]}}, "notes_on_the_results": {"notes": ["The states at the Fermi level are averaged over about 0.1 eV. Its bands overlap so little that this average may be what gives it most of them, so they and the Sommerfeld coefficient are only rough.", "Through its 6 Te, W shares edges with 6 W.", "The strongest bonds, judged by their lengths, form layers, and the shortest contact between those is Te–Te at 4.06 Å.", "Another structure of this formula, one from the Materials Project in space group Pmn2_1, lies 1 meV per atom below the crystal, which counts as a tie, and has nearly the same volume.", "No lower state came from starting with parallel spins.", "It has no gap, as the valence and conduction bands overlap, by at least 0.11 eV.", "With spin–orbit coupling any gap is at most 0.02 eV.", "Its bands, in r²SCAN+rVV10, touch or overlap only slightly, and that functional can close a real gap."]}, "run_times": {"relaxation_and_ground_state": ["The learned potential PET-MAD, first guess at the structure, which DFT may not use (6 atoms): 11 s on 4 vCPUs (Intel Xeon).", "Our DFT code, r²SCAN+rVV10 single point, 4 runs (6 atoms): from 10 s (60 k-points, spin-polarised) to 15 s (200 k-points, spin-polarised, light settings) on 4 vCPUs (AMD EPYC), summing to 49 s.", "Our DFT code, r²SCAN+rVV10 relaxation, 2 runs (6 atoms): 14 s (240 k-points, 9 steps) and 27 s (600 k-points, 8 steps) on 16 vCPUs (AMD EPYC).", "Our DFT code, r²SCAN+rVV10 single point with band energies, 2 runs (6 atoms, 336 k-points): 13 s (bands at 404 k-points) and 24 s (bands at 1,259 k-points) on 16 vCPUs (AMD EPYC).", "Our DFT code, r²SCAN+rVV10 single point with band energies, 2 runs (6 atoms, 336 k-points): 17 s (bands at 35 k-points) and 17 s (bands at 15 k-points) on 4 vCPUs (AMD EPYC).", "Our DFT code, r²SCAN+rVV10 single point with density of states (6 atoms, 135 k-points, 1,080-point k-mesh for the density of states): 10 s on 16 vCPUs (AMD EPYC).", "Our DFT code, r²SCAN+rVV10+SOC single point with density of states (6 atoms, 135 k-points, 1,080-point k-mesh for the density of states): 2.1 min on 16 vCPUs (AMD EPYC).", "Our DFT code, r²SCAN+rVV10+SOC single point with band energies (6 atoms, 135 k-points, bands at 12 k-points): 12 s on 16 vCPUs (AMD EPYC).", "Together these used 67 vCPU-minutes."]}}